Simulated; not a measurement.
{"formula": "PrNiGe2", "space_group": "Cmcm", "property": "relaxed structure and formation energy", "method": {"name": "r²SCAN", "program": "our DFT code", "known_error": "On compounds of trivalent lanthanides with 4f in the core in our tests, it missed measured volumes by 1.5% and five formation enthalpies by 0.1 eV per atom on average. Its competing phases and elements may have used one too. Put on one zero, their energies agreed within 0.13 meV per atom in nine of ten, but about one magnetic run in fifty ended in another state."}, "notes": ["A learned potential took the relaxation's first steps, and DFT finished it. No distortion of lower symmetry was looked for, except any that an order of spins or orbitals brings, so the crystal may be unstable against one.", "The hull is built from a list of measured and predicted phases of these elements, in the same method. Most of those were relaxed by a learned potential and then loosely by DFT, which in a few left the potential's cell as it was.", "The states at the Fermi level are averaged over about 0.1 eV.", "A label such as Ge1 counts that element's sites, in the structure's order.", "The formation energy is relative to double hcp Pr, ferromagnetic fcc Ni and diamond Ge.", "Pr is calculated as trivalent, with its 4f electrons held in the core, so their moment and levels are left out. Its PAW file is pslibrary's, regenerated with an added f projector that was set by agreement with VASP.", "Holding 4f in the core leaves false steps in formation energy from one lanthanide to the next. The energy above the hull mostly cancels these steps. A frozen 4f shell overstates the lanthanides' contraction. In our r²SCAN tests against measured cells, insulators' volumes were typically 2% too large with Pr or Nd and 1 to 2% too small with Dy to Tm, against 0.5% too large with Y, La or Lu."], "values": {"formation_energy_eV_per_atom": -0.782, "energy_above_hull_meV_per_atom": 0, "band_gap_eV": 0.0, "states_at_fermi_level_per_eV_per_atom": 0.43, "unenhanced_sommerfeld_coefficient_mJ_per_K2_per_mol_of_atoms": 1.01, "density_g_per_cm3": 7.61, "volume_Å3_per_atom": 18.82, "magnetic_order_without_4f_moments": "none", "dimensions_of_bonding": 3, "is_polar": false, "nearest_neighbours_Å": {"Ni–Ge": 2.34, "Pr–Ge": 3.18}, "neighbours": {"Pr": "10 Ge (2 at 3.18, 6 at 3.19 and 2 at 3.31 Å) and 4 Ni at 3.25 Å", "Ni": "5 Ge (1 at 2.34, 2 at 2.39 and 2 at 2.41 Å) and 4 Pr at 3.25 Å", "Ge1": "1 Ni at 2.34 Å, 2 Ge at 2.56 Å and 6 Pr (4 at 3.19 and 2 at 3.31 Å)", "Ge2": "4 Ni (2 at 2.39 and 2 at 2.41 Å), 4 Ge at 3.00 Å and 4 Pr (2 at 3.18 and 2 at 3.19 Å)"}, "shortest_distances_of_other_pairs_Å": {"Ni–Ni": 3.75}, "lowest_mixture_of_other_formulas": [{"formula": "Pr4Ni3Ge8", "space_group": "Pmm2", "share_of_atoms": 0.75, "formation_energy_eV_per_atom": -0.76, "structure_is_by_analogy": true}, {"formula": "PrNi2Ge2", "space_group": "I4/mmm", "share_of_atoms": 0.25, "formation_energy_eV_per_atom": -0.701, "structure_is_from": "the Materials Project"}], "energy_above_that_mixture_meV_per_atom": -37}, "structure": {"cell": {"a": 4.27, "b": 16.732, "c": 4.214}, "sites": [["Pr", "4c", 0, 0.1083, 0.25], ["Ni", "4c", 0, 0.3172, 0.25], ["Ge", "4c", 0, 0.4568, 0.25], ["Ge", "4c", 0, 0.7497, 0.25]], "relaxed_in": "r²SCAN", "before_relaxation": {"source": "a calculated one from the Materials Project", "space_group": "Cmcm", "cell": {"a": 4.277, "b": 16.734, "c": 4.204}, "sites": [["Pr", "4c", 0, 0.1082, 0.25], ["Ni", "4c", 0, 0.3172, 0.25], ["Ge", "4c", 0, 0.4566, 0.25], ["Ge", "4c", 0, 0.7499, 0.25]]}}, "measured": ["The measured magnetic order of its Pr atoms is ferromagnetic, at low temperature (quoted by Kolincio et al., arXiv:1706.00717, 2017). The calculation holds the 4f electrons of Pr in the core, and so leaves out their moments.", "The measured Curie temperature of its Pr atoms is 13 K (quoted by Kolincio et al., arXiv:1706.00717, 2017). The calculation holds the 4f electrons of Pr in the core, and so leaves out their moments.", "A real order can be non-collinear, or repeat over a longer distance than any of the few arrangements that are calculated."], "notes_on_the_results": {"notes": ["Learned potentials relaxed some other structures of this formula and put them higher, and DFT didn't calculate them. The nearest is in space group Immm, and is estimated to lie about 80 meV per atom higher.", "The relaxed crystal is itself among the listed phases, one from the Materials Project, and the Materials Project or the COD lists a sample in its space group.", "No lower state came from starting with parallel or opposed spins."]}, "run_times": {"relaxation_and_ground_state": ["The learned potential PET-OMat, first guess at the structure, which DFT may not use (8 atoms): 9 s on 4 vCPUs (AMD EPYC).", "Our DFT code, r²SCAN single point, 8 runs (8 atoms): from 9 s (224 k-points, light settings) to 27 s (576 k-points) on 4 vCPUs (AMD EPYC), summing to 2.2 min.", "Our DFT code, r²SCAN single point, 4 runs (16 atoms, spin-polarised, light settings): from 12 s (112 k-points) to 24 s (144 k-points) on 16 vCPUs (AMD EPYC), summing to 67 s.", "Our DFT code, r²SCAN relaxation, 2 runs (8 atoms, 5 steps): 9 s (280 k-points) and 15 s (576 k-points) on 16 vCPUs (AMD EPYC).", "Our DFT code, r²SCAN single point with band energies (8 atoms, 320 k-points, bands at 262 k-points): 11 s on 16 vCPUs (AMD EPYC).", "Together these used 37 vCPU-minutes."]}}